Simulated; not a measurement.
{"formula": "C6H8N2O2S2", "space_group": "P2_1/c", "property": "band gap", "method": {"name": "HSE06, without phonons or spin–orbit coupling, but for the values that name the coupling", "program": "dft", "known_error": ""}, "notes": ["HSE06's band edges were sought on its k-mesh, at points where the ground state's bands lie at or near their edges, and where its own levels pointed to a narrower gap. So a place that symmetry doesn't fix is usually taken from those bands, and is only rough.", "Coordinates of k are in the reciprocal axes of the conventional cell."], "structure": {"cell": {"a": 7.966, "b": 8.399, "c": 11.935, "beta": 97.84}, "sites": [["C", "4e", 0.0759, 0.176, 0.4757], ["C", "4e", 0.1546, 0.1627, 0.9748], ["C", "4e", 0.2086, 0.0783, 0.0697], ["C", "4e", 0.3145, 0.6376, 0.4877], ["C", "4e", 0.3396, 0.6788, 0.2916], ["C", "4e", 0.3617, 0.6533, 0.8383], ["H", "4e", 0.0462, 0.6706, 0.0782], ["H", "4e", 0.0571, 0.147, 0.5622], ["H", "4e", 0.1576, 0.0846, 0.4464], ["H", "4e", 0.1873, 0.1315, 0.1495], ["H", "4e", 0.2532, 0.6776, 0.2126], ["H", "4e", 0.2452, 0.5847, 0.8205], ["H", "4e", 0.4614, 0.627, 0.2788], ["H", "4e", 0.4649, 0.5937, 0.8046], ["O", "4e", 0.0337, 0.0741, 0.7674], ["O", "4e", 0.3178, 0.1861, 0.7981], ["N", "4e", 0.2675, 0.5865, 0.3787], ["N", "4e", 0.2877, 0.5665, 0.5796], ["S", "4e", 0.1889, 0.095, 0.8438], ["S", "4e", 0.4176, 0.6787, 0.9902]], "relaxed_in": "r²SCAN+rVV10", "starting_structure": "a measured one from the Crystallography Open Database"}, "values": {"band_gap_eV": 3.96, "gap_type": "indirect", "valence_top_at": "zone-boundary point k = (0, 0.5, 0.5)", "conduction_bottom_at": "Γ", "least_direct_gap_eV": 4.02, "least_direct_gap_at": "near k = (0.22, 0.42, 0.22)", "band_gap_with_spin_orbit_eV": 3.96}, "ground_state": {"method": "r²SCAN+rVV10", "program": "dft", "energy_above_hull_meV_per_atom": 275, "band_gap_eV": 3.15, "magnetic_order": "none"}, "notes_on_the_results": {"notes": ["Spin–orbit coupling doesn't change the gap in r²SCAN on this structure, and so is taken not to change HSE06's.", "The remaining notes are on the crystal's structure and ground state.", "Its volume ends 7% smaller than in the measured structure from which it began. The calculation leaves out thermal and zero-point expansion."]}, "run_times": {"this_property": ["HSE06 single point with band energies (80 atoms, 8 k-points, bands at 5 k-points): 57 s on 32 vCPUs (Intel Xeon).", "r²SCAN single point, 2 runs (80 atoms): 9 s (12 k-points) and 26 s (60 k-points) on 16 vCPUs (Intel Xeon).", "r²SCAN single point with band energies, 2 runs (80 atoms, 12 k-points): 30 s (bands at 43 k-points) and 39 s (bands at 56 k-points) on 16 vCPUs (Intel Xeon).", "r²SCAN+SOC single point with band energies (80 atoms, 12 k-points, with a search for the band edges over many further k-points): 71 s on 16 vCPUs (Intel Xeon).", "Together these used 77 vCPU-minutes.", "Of these, the runs added for a study of the band edges with spin–orbit coupling (methods run: r²SCAN, r²SCAN+SOC) used 47 vCPU-minutes.", "A calculation may also rest on runs that weren't added for it."]}}